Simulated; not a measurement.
{"material": "amorphous SiO₂/largely crystalline HfO₂ with an oxide layer of 50% Ca and 50% V", "family": "dipole layers between amorphous silica and largely crystalline hafnia", "design": {"dopant": "V", "codopant": "Ca", "share": 50}, "added_cations_1e14_per_cm2": {"Ca": 3.63, "V": 3.63}, "method": "Learned potentials made this structure. NEP89 quenched the two films, and PET-MAD relaxed them, and then, with every mass set to 25 u, melted the middle of the stack at 5000 K, held it at 3200 K for 4.5 ps, cooled it to 1400 K in 9 ps and then to 100 K, and relaxed it. r²SCAN at 500 eV (PAW, Γ point, dipole correction) then relaxed it for up to 12 steps, towards 0.12 eV/Å. Atoms tagged 0 stayed where the potentials put them, and those tagged 2 moved as one body. The undoped stacks' and crystalline oxides' values were calculated beforehand in the DFT code, with the same PAW files. A threshold shift is the vacuum step of a blank, which is the same stack with a layer of HfO₂, less this stack's.", "check_against_measurements": "This method missed its check: for six elements, differences between mean shifts were 0.32 V off, where 0.25 was allowed and predicting no change gives 0.44. That supports a large change's direction, and not its size. The other quantities are unchecked. No measured shift was compared for Ca. No measured shift was compared for V.", "limits": "There is no silicon channel, gate metal or fixed charge, and the layer was put at the interface by hand. The potentials have no explicit long-range electrostatics. PET-MAD's energies favour large dipoles more than r²SCAN's do, so it probably exaggerates differences between layers. The slab's free faces can set its gap. The melt's height is fixed by an assumed volume for each oxide, which the added thickness mostly repeats.", "note": "This is one small glass. Its step scatters from glass to glass by 0.6 to 1.2 V, depending on the layer, so only the mean of many is a prediction. A state's shares are as the DFT code divides it among the atoms, and another division would give other shares.", "zero_of_the_shifts": "The blank only adds HfO₂ to HfO₂, which should shift nothing, yet its vacuum step lies 0.26 ± 0.05 V from that of the stack with no layer, for an unknown cause. So the zero of these shifts is unsure by about that much, and those from the blank were mostly more negative than the measured ones.", "threshold_shift_of_all_cells_V": {"mean": -0.454, "standard_error": 0.074, "cells": 126, "mean_from_the_stack_with_no_layer": -0.197}, "r2SCAN": {"vacuum_step_hafnia_less_silica_eV": -1.027, "slab_gap_eV": 3.016, "highest_filled_state_shares": {"Si": 0.0, "O": 0.94, "Hf": 0.06, "Ca": 0.0, "V": 0.0}, "lowest_empty_state_shares": {"Si": 0.01, "O": 0.25, "Hf": 0.01, "Ca": 0.0, "V": 0.72}, "threshold_shift_V": -0.133, "largest_force_left_eV_per_angstrom": 0.119, "dopants": {"Ca": {"effective_coordination_number": 5.44, "oxygen_bond_angstrom": 2.367, "share_of_its_oxygens_on_Si": 0.33, "share_of_its_oxygens_on_Hf": 0.52}, "V": {"effective_coordination_number": 3.96, "oxygen_bond_angstrom": 1.723, "share_of_its_oxygens_on_Si": 0.29, "share_of_its_oxygens_on_Hf": 0.47}}, "Si_O_Si_bridges": 44, "oxygens_on_one_Si": 8, "O_O_bonds": 0}, "structure_from_the_learned_potentials": {"cell_angstrom": [10.5, 10.5, 30.0], "elements": "Si Si O O Si O Si O Si Si O O O O O O Si O O Si O O Si O O O O O Si O O O O Si O O Si Si O O Si O Si Si O O Si Si O O O O O O Si O O O O O O O Si O O Si O Si Si O O Si O O O O O O Hf O Hf O O O Hf O O O O O O O Hf O O Hf O O O Hf O Hf Hf Hf Hf O Hf O Hf Hf O Hf O O O O O Hf O O Hf Hf O O Hf Hf O O O O O O O O O Hf Hf O O O Hf O Hf Hf O Ca O O O O O O Ca O V O V V V O O O O Ca Ca O", "tags": "0101000011100001110111100100111111100110000111000101011000111001111011102221111221112111112212221111212212212112212121122121211112111222112111121111111111111111111111", "positions_angstrom": [[4.026, 0.804, 6.388], [7.956, 4.487, 11.35], [7.85, 9.579, 5.541], [7.958, 5.719, 10.248], [6.425, 9.243, 6.299], [7.815, 1.216, 8.755], [9.622, 6.257, 6.217], [5.628, 2.714, 9.035], [4.926, 7.736, 11.262], [2.71, 2.44, 10.982], [1.276, 5.591, 11.837], [0.784, 2.546, 5.697], [5.471, 4.987, 5.748], [0.204, 5.222, 5.516], [9.85, 6.064, 7.835], [5.996, 7.55, 10.033], [6.827, 1.964, 9.834], [2.071, 9.9, 9.82], [6.724, 6.075, 7.809], [6.609, 6.179, 9.426], [10.477, 4.29, 9.894], [3.568, 3.733, 10.511], [0.422, 4.244, 11.448], [9.876, 7.841, 5.87], [8.093, 5.905, 5.707], [4.606, 9.312, 11.278], [2.8, 4.302, 5.636], [1.184, 4.244, 7.709], [6.487, 5.994, 13.444], [6.087, 0.948, 10.846], [1.561, 6.303, 9.326], [2.118, 1.939, 9.565], [8.803, 0.286, 14.953], [4.65, 3.961, 9.329], [5.525, 5.124, 9.959], [3.598, 0.368, 7.921], [8.024, 10.09, 8.665], [1.921, 6.739, 10.84], [5.536, 7.102, 12.647], [4.524, 2.376, 6.231], [1.084, 0.961, 6.0], [5.212, 10.276, 5.915], [9.383, 9.387, 6.111], [8.975, 10.054, 11.638], [9.443, 4.516, 12.115], [3.661, 1.336, 11.689], [1.238, 4.073, 6.097], [2.177, 0.593, 8.71], [4.113, 4.438, 7.888], [7.843, 6.682, 13.858], [6.049, 7.687, 5.9], [3.488, 6.991, 11.009], [2.629, 0.649, 5.519], [8.248, 9.658, 10.208], [8.302, 1.459, 13.97], [6.734, 9.429, 7.901], [9.28, 9.691, 7.716], [1.032, 0.646, 7.587], [7.716, 3.074, 10.62], [1.388, 2.99, 11.812], [0.988, 8.006, 11.222], [10.432, 10.447, 5.418], [4.257, 4.004, 6.331], [8.32, 0.839, 12.448], [8.964, 8.791, 12.586], [1.332, 9.611, 11.246], [10.493, 0.006, 11.228], [0.467, 5.274, 8.729], [4.961, 0.301, 11.833], [5.564, 10.479, 13.299], [2.116, 9.798, 12.654], [6.55, 6.152, 6.214], [5.518, 9.897, 23.77], [7.984, 8.478, 22.427], [2.968, 10.021, 23.883], [10.312, 5.286, 15.212], [3.918, 1.48, 14.559], [0.306, 1.352, 21.846], [4.516, 1.61, 19.897], [10.491, 10.049, 23.926], [9.82, 1.474, 23.573], [9.204, 8.275, 15.848], [0.293, 8.351, 21.941], [6.137, 9.866, 15.806], [9.587, 4.812, 23.44], [4.951, 1.204, 16.764], [6.279, 1.819, 18.976], [6.463, 8.448, 18.348], [2.539, 5.099, 17.514], [0.213, 4.824, 21.803], [3.08, 6.678, 23.811], [8.008, 4.626, 22.256], [4.839, 8.17, 19.619], [0.584, 3.137, 23.72], [8.453, 6.504, 23.901], [6.74, 10.082, 22.2], [4.062, 6.277, 19.892], [3.173, 8.312, 18.489], [5.53, 4.948, 21.818], [2.579, 4.94, 19.357], [5.548, 1.422, 21.964], [8.092, 8.22, 19.674], [4.223, 8.361, 23.321], [1.913, 3.133, 22.194], [9.756, 10.053, 16.561], [2.736, 8.388, 21.907], [1.624, 10.084, 22.277], [1.533, 3.331, 20.179], [4.275, 1.174, 23.574], [0.867, 1.43, 19.523], [7.857, 6.109, 16.764], [9.645, 8.153, 23.478], [0.393, 6.564, 23.782], [5.247, 8.671, 21.594], [2.813, 4.926, 21.966], [9.33, 2.72, 14.057], [5.801, 1.865, 24.582], [5.708, 5.042, 19.722], [8.902, 6.644, 20.715], [8.67, 3.084, 24.282], [6.949, 6.453, 22.383], [8.045, 2.574, 18.218], [8.059, 0.994, 22.852], [7.503, 9.952, 20.329], [4.342, 5.062, 23.475], [9.466, 4.837, 20.077], [5.397, 5.741, 17.72], [9.675, 8.635, 18.539], [2.811, 1.519, 18.881], [3.499, 3.138, 23.644], [1.349, 10.044, 20.195], [1.074, 7.636, 17.164], [4.829, 10.215, 19.36], [5.572, 6.89, 23.758], [2.753, 1.27, 22.052], [1.706, 6.588, 22.213], [6.231, 10.45, 17.758], [0.496, 0.665, 17.765], [6.031, 4.417, 24.262], [7.578, 4.3, 19.424], [1.26, 8.278, 19.065], [0.988, 10.191, 15.376], [9.927, 6.593, 16.696], [6.86, 2.931, 23.342], [1.434, 6.56, 20.103], [3.14, 6.981, 16.481], [3.387, 8.996, 15.189], [4.269, 3.647, 19.741], [9.41, 3.065, 16.754], [1.321, 7.628, 14.309], [10.062, 5.483, 18.378], [5.722, 5.533, 14.843], [2.564, 1.228, 16.512], [6.812, 4.718, 12.473], [10.248, 3.501, 15.369], [9.573, 2.636, 19.528], [1.966, 9.164, 14.358], [5.391, 0.918, 14.988], [6.47, 5.233, 16.478], [6.818, 3.637, 16.828], [8.156, 0.584, 17.589], [6.809, 1.931, 14.484], [6.501, 6.888, 20.342], [7.456, 8.866, 14.279], [9.964, 6.875, 13.18], [1.242, 2.872, 15.484]]}, "structure_after_r2SCAN": {"cell_angstrom": [10.5, 10.5, 30.0], "elements": "Si Si O O Si O Si O Si Si O O O O O O Si O O Si O O Si O O O O O Si O O O O Si O O Si Si O O Si O Si Si O O Si Si O O O O O O Si O O O O O O O Si O O Si O Si Si O O Si O O O O O O Hf O Hf O O O Hf O O O O O O O Hf O O Hf O O O Hf O Hf Hf Hf Hf O Hf O Hf Hf O Hf O O O O O Hf O O Hf Hf O O Hf Hf O O O O O O O O O Hf Hf O O O Hf O Hf Hf O Ca O O O O O O Ca O V O V V V O O O O Ca Ca O", "tags": "0101000011100001110111100100111111100110000111000101011000111001111011102221111221112111112212221111212212212112212121122121211112111222112111121111111111111111111111", "positions_angstrom": [[4.026, 0.804, 6.388], [7.959, 4.553, 11.312], [7.85, 9.579, 5.541], [7.951, 5.806, 10.236], [6.425, 9.243, 6.299], [7.815, 1.216, 8.755], [9.622, 6.257, 6.217], [5.628, 2.714, 9.035], [4.887, 7.812, 11.159], [2.689, 2.479, 10.963], [1.28, 5.635, 11.823], [0.784, 2.546, 5.697], [5.471, 4.987, 5.748], [0.204, 5.222, 5.516], [9.85, 6.064, 7.835], [5.929, 7.587, 9.925], [6.849, 1.998, 9.824], [2.064, 9.87, 9.774], [6.724, 6.075, 7.809], [6.589, 6.206, 9.409], [10.489, 4.3, 9.899], [3.536, 3.766, 10.47], [0.421, 4.284, 11.452], [9.876, 7.841, 5.87], [8.093, 5.905, 5.707], [4.58, 9.385, 11.168], [2.8, 4.302, 5.636], [1.184, 4.244, 7.709], [6.478, 6.106, 13.326], [6.115, 0.992, 10.841], [1.545, 6.328, 9.306], [2.08, 1.932, 9.572], [8.644, 0.467, 14.874], [4.659, 3.969, 9.324], [5.534, 5.132, 9.961], [3.598, 0.368, 7.921], [8.024, 10.09, 8.665], [1.888, 6.784, 10.813], [5.529, 7.197, 12.524], [4.524, 2.376, 6.231], [1.084, 0.961, 6.0], [5.212, 10.276, 5.915], [9.383, 9.387, 6.111], [8.964, 10.159, 11.601], [9.439, 4.598, 12.086], [3.663, 1.38, 11.629], [1.238, 4.073, 6.097], [2.177, 0.593, 8.71], [4.113, 4.438, 7.888], [7.824, 6.814, 13.734], [6.049, 7.687, 5.9], [3.442, 7.074, 10.97], [2.629, 0.649, 5.519], [8.214, 9.659, 10.212], [8.196, 1.62, 13.854], [6.734, 9.429, 7.901], [9.28, 9.691, 7.716], [1.032, 0.646, 7.587], [7.734, 3.145, 10.566], [1.383, 3.028, 11.818], [0.925, 8.037, 11.198], [10.432, 10.447, 5.418], [4.257, 4.004, 6.331], [8.338, 0.991, 12.342], [9.0, 8.964, 12.627], [1.273, 9.644, 11.172], [10.462, 0.072, 11.094], [0.467, 5.274, 8.729], [4.947, 0.349, 11.768], [5.512, 10.507, 13.241], [2.046, 9.902, 12.569], [6.55, 6.152, 6.214], [5.362, 10.26, 23.622], [7.828, 8.84, 22.28], [2.812, 10.383, 23.736], [10.218, 5.481, 15.115], [3.806, 1.596, 14.363], [0.152, 1.714, 21.708], [4.351, 1.954, 19.753], [10.335, 10.411, 23.779], [9.664, 1.836, 23.426], [9.057, 8.491, 15.802], [0.13, 8.704, 21.788], [6.027, 10.08, 15.73], [9.431, 5.174, 23.293], [4.838, 1.464, 16.586], [6.103, 2.154, 18.807], [6.301, 8.748, 18.231], [2.316, 5.412, 17.38], [0.064, 5.175, 21.665], [2.923, 7.041, 23.663], [7.852, 4.988, 22.109], [4.682, 8.522, 19.494], [0.427, 3.5, 23.572], [8.297, 6.866, 23.754], [6.583, 10.445, 22.053], [3.912, 6.617, 19.664], [3.006, 8.685, 18.363], [5.37, 5.307, 21.67], [2.407, 5.276, 19.216], [5.392, 1.784, 21.817], [7.931, 8.551, 19.561], [4.067, 8.723, 23.174], [1.757, 3.496, 22.047], [9.616, 10.283, 16.483], [2.58, 8.75, 21.76], [1.468, 10.446, 22.129], [1.371, 3.676, 20.033], [4.119, 1.536, 23.426], [0.73, 1.769, 19.365], [7.745, 6.347, 16.636], [9.489, 8.515, 23.331], [0.237, 6.926, 23.635], [5.098, 9.018, 21.458], [2.657, 5.288, 21.819], [9.198, 2.895, 14.02], [5.644, 2.227, 24.434], [5.546, 5.372, 19.572], [8.721, 6.973, 20.618], [8.514, 3.446, 24.135], [6.793, 6.815, 22.236], [7.917, 2.853, 18.107], [7.902, 1.356, 22.705], [7.318, 10.3, 20.163], [4.186, 5.424, 23.328], [9.262, 5.139, 19.991], [5.259, 5.907, 17.538], [9.521, 8.995, 18.462], [2.662, 1.881, 18.708], [3.343, 3.5, 23.497], [1.22, 10.416, 20.074], [0.899, 7.948, 17.082], [4.661, 10.559, 19.209], [5.415, 7.252, 23.61], [2.597, 1.632, 21.905], [1.55, 6.95, 22.065], [6.101, 10.759, 17.643], [0.392, 0.895, 17.644], [5.875, 4.779, 24.114], [7.409, 4.605, 19.271], [1.107, 8.645, 18.951], [0.818, 10.408, 15.227], [9.822, 6.808, 16.584], [6.704, 3.293, 23.195], [1.301, 6.929, 19.961], [2.974, 7.281, 16.394], [3.255, 9.289, 15.153], [4.106, 3.984, 19.619], [9.409, 3.294, 16.715], [1.264, 7.804, 14.291], [9.906, 5.783, 18.31], [5.668, 5.701, 14.706], [2.459, 1.444, 16.36], [6.808, 4.785, 12.425], [10.162, 3.699, 15.276], [9.412, 2.946, 19.442], [1.844, 9.37, 14.29], [5.283, 1.087, 14.836], [6.384, 5.433, 16.336], [6.788, 3.834, 16.613], [8.03, 0.882, 17.474], [6.672, 2.096, 14.254], [6.333, 7.215, 20.197], [7.367, 8.994, 14.234], [9.945, 6.997, 13.089], [1.162, 3.074, 15.311]]}, "run_times": ["melt and quench of 2 cells with the learned potential PET-MAD, 64 runs (166 atoms): 2,355 to 5,177 s each on 4 vCPUs (AMD EPYC, Intel Xeon).", "r²SCAN relaxation, 128 runs (166 atoms): 123 to 894 s each on 16 vCPUs (AMD EPYC, Intel Xeon).", "HSE06 single point, 4 runs (166 atoms): 862 to 1,132 s each on 16 vCPUs (Intel Xeon)."]}